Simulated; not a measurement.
{"series": "A radical breaks one of a surface atom's bonds (the surface: Ge(111), with one Cl on each top Ge atom; the site: 1; the bond: to *Ge (a back bond); the atom's end groups: Cl; the atom's bonds to the solid: 3; the atom that the radical attacks: the reacting one)", "what_changes": "the etchant", "about": "These values are gathered from the members' own records, and the series may have further members that aren't given here. A pair of members is compared in the methods that have both. The methods disagree on it if two put it in opposite orders, each by more than any stated margin, and it's otherwise too close to tell if one is within that margin. Signs are counted likewise. A percentage is null where the mean size is within the margin. Agreement between methods doesn't show that they're right.", "quantities": [{"quantity": "the adsorption energy, in eV", "methods_and_checks": [{"for": ["Br", "Cl"], "about": "Plane-wave PAW DFT on slabs in the DFT code, with no zero-point terms. A learned potential proposed the structures, r²SCAN+rVV10 converged them, and any other method is a single point on those. For five abstractions of H from silanes and germane by H or Br atoms in the gas, whose measured activation energies are 0.03 to 0.22 eV, r²SCAN+rVV10 and HSE06-D3(BJ) gave no barrier, and CCSD(T) on r²SCAN+rVV10's paths was 67% too low, so all missed our mark. The highest step of one atom's removal didn't predict the measured activation energies of eight whole etches of Si and SiO₂, and missed our mark. Three of those, all by halogens or their atoms, had a stage for which no path to a stable product was found, and the other five were off by 0.8 eV on average (about 80%). RPBE has no dispersion term, so can put a state that dispersion binds, as it does a large adsorbed molecule, far too high. The methods' agreement is therefore also counted without it."}, {"for": ["H"], "about": "Plane-wave PAW DFT on slabs in the DFT code, with no zero-point terms. A learned potential proposed the structures, r²SCAN+rVV10 converged them, and any other method is a single point on those. For five abstractions of H from silanes and germane by H or Br atoms in the gas, whose measured activation energies are 0.03 to 0.22 eV, r²SCAN+rVV10 and HSE06-D3(BJ) gave no barrier, and CCSD(T) on r²SCAN+rVV10's paths was 67% too low, so all missed our mark. The highest step of one atom's removal didn't predict the measured activation energies of eight whole etches of Si and SiO₂, and missed our mark. Three of those, all by halogens or their atoms, had a stage for which no path to a stable product was found, and the other five were off by 0.8 eV on average (about 80%). RPBE has no dispersion term, so can put a state that dispersion binds, as it does a large adsorbed molecule, far too high. The methods' agreement is therefore also counted without it. A value “on a cluster” is a hybrid's on the slab, corrected to the named method on a cluster that is cut from it, and so isn't independent of that hybrid's."}], "agreement": {"margin": 0.03, "all methods but RPBE and ωB97M-V on a cluster": {"on_each_pair's_order": {"agree": 2, "disagree": 0, "too_close_to_tell": 1}}, "all methods": {"on_each_pair's_order": {"agree": 2, "disagree": 0, "too_close_to_tell": 1}}, "HSE06-D3(BJ) against r²SCAN+rVV10": {"on_each_pair's_order": {"agree": 2, "disagree": 0, "too_close_to_tell": 1}, "mean_difference": 0.04, "mean_absolute_difference_as_percent_of_the_mean_size": 21.4}, "rev-vdW-DF2 against r²SCAN+rVV10": {"on_each_pair's_order": {"agree": 3, "disagree": 0}, "mean_difference": -0.0667, "mean_absolute_difference_as_percent_of_the_mean_size": 35.7}, "RPBE against r²SCAN+rVV10": {"on_each_pair's_order": {"agree": 3, "disagree": 0}, "mean_difference": 0.16, "mean_absolute_difference_as_percent_of_the_mean_size": 85.7}}}, {"quantity": "the reaction energy, in eV"}]}